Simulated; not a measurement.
{"formula": "MgZr5Ru4", "space_group": "P4/mmm", "property": "Mössbauer parameters", "of": {"nucleus": "99Ru"}, "method": {"name": "r²SCAN", "program": "dft", "known_error": "In our tests its isomer shifts missed 11 measured ones by 0.06 mm/s on average, of a range of 1.9."}, "notes": ["The parameters are for atoms at rest. Velocities are for the γ ray of 89.4 keV. The coupling is eQVzz, for the excited level's tabulated quadrupole moment Q of +231 mb (Stone, IAEA, INDC(NDS)-0833, 2021). A site's number counts its element's sites in the structure's order.", "The hyperfine field rests on the calculated magnetic order, leaves out its orbital and dipolar parts, which can be as large, and isn't given as a value. In our tests on two oxides, with parallel spins, it was 0.9 and 2.9 times the measured one.", "The isomer shift is against Ru metal, from the density at the nucleus by a straight line that is fitted to the measured shifts of 11 sites. Four of those are complex ions, which we calculated in salts of our own choice. We haven't compared this nucleus's calculated couplings with measured ones.", "The gradients are those of the magnetic state, whose order, uneven filling of the orbitals or slight distortion can give a site a gradient or an asymmetry that the structure's symmetry forbids."], "caution": "The crystal's structure or ground state is in some doubt; see the notes after the results.", "values": {"sites": {"Ru1": {"isomer_shift_mm_per_s": -0.01, "quadrupole_coupling_mm_per_s": -0.09, "Vzz_1e21_V_per_m2": -1.12, "asymmetry": 0, "Vzz_axis": "along c", "contact_hyperfine_field_T": null}, "Ru2": {"isomer_shift_mm_per_s": -0.05, "quadrupole_coupling_mm_per_s": -0.07, "Vzz_1e21_V_per_m2": -0.97, "asymmetry": 0, "Vzz_axis": "along c", "contact_hyperfine_field_T": null}}, "mean_isomer_shift_mm_per_s": -0.03}, "structure": {"cell": {"a": 3.272, "c": 16.968}, "sites": [["Mg", "1a", 0, 0, 0], ["Zr", "1d", 0.5, 0.5, 0.5], ["Zr", "2h", 0.5, 0.5, 0.1173], ["Zr", "2h", 0.5, 0.5, 0.3082], ["Ru", "2g", 0, 0, 0.2117], ["Ru", "2g", 0, 0, 0.4042]], "relaxed_in": "r²SCAN", "starting_structure": "a calculated one from the Alexandria database"}, "ground_state": {"method": "r²SCAN", "program": "dft", "energy_above_hull_meV_per_atom": 38, "magnetic_order": "antiferromagnetic", "kind_of_order_is_decided_in_this_method": false}, "notes_on_the_results": {"notes": ["At Ru1, a coarser mesh of k-points changes the quadrupole coupling by 0.01 mm/s.", "At Ru1 the calculation gives a contact hyperfine field of size 2.9 T.", "At Ru2, a coarser mesh of k-points changes the quadrupole coupling by 0.01 mm/s.", "At Ru2 the calculation gives a contact hyperfine field of size 0.1 T.", "By Löwdin's projections, Ru1's d orbitals hold 7.42 electrons, and dxy + dx²−y² − (dxz + dyz)/2 − dz² is −0.01, with z along the axis of Vzz; Ru2's d orbitals hold 7.43 electrons, and dxy + dx²−y² − (dxz + dyz)/2 − dz² is −0.01, with z along the axis of Vzz. These counts move charge from anions to cations, so they compare only between sites with like neighbours, and to about 0.03 electron. A positive imbalance makes Vzz more positive, but uneven p orbitals, which aren't counted, often outweigh it.", "The remaining notes are on the crystal's structure and ground state.", "The magnetic order is undecided, since the lowest states are too close to rank with confidence. Only some starts reach its moments, and DFT often gives such a metal moments that the real one lacks, so this one's may not be real."]}, "run_times": {"this_property": ["r²SCAN single point with electric field gradients, 2 runs (10 atoms, spin-polarised): 1.9 min (1,024 k-points) and 2.6 min (2,166 k-points) on 16 vCPUs (AMD EPYC).", "r²SCAN single point (10 atoms, 484 k-points, spin-polarised): 48 s on 16 vCPUs (AMD EPYC).", "Together these used 84 vCPU-minutes."]}}